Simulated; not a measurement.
{"formula": "KBa2Os3O12", "space_group": "R-3m", "property": "band gap", "method": {"name": "HSE06, without phonons or spin–orbit coupling", "program": "dft", "known_error": "In our tests HSE06 and r²SCAN disagreed on which magnets are half-metals, as on Co₂MnSi and Co₂FeSi, and we have no test of one spin's gap against measurement."}, "notes": ["HSE06 exaggerates a metal's splitting of the spins, and can make a half-metal of one that really has no such gap, or no moments.", "The calculation keeps the crystal's symmetry, so it could miss a gap that needs orbitals or charges to order, or atoms to pair.", "Spin–orbit coupling, which is left out, can open a gap in a partly filled 4d or 5d shell.", "An atomic sphere holds only a third to three quarters of a 4d or 5d ion's spin.", "The remaining notes are on the crystal's structure and ground state.", "Without a U, r²SCAN can turn an insulating oxide or halide with moments into a metal.", "r²SCAN can give a metal moments that are too large, or that the real one lacks, and can choose the wrong order."], "caution": "The crystal's structure or ground state is in some doubt; see the notes after the results.", "structure": {"cell": {"a": 7.257, "c": 16.775}, "sites": [["K", "3a", 0, 0, 0], ["Ba", "6c", 0, 0, 0.3943], ["Os", "9d", 0.5, 0, 0.5], ["O", "18h", 0.1296, 0.8704, 0.7311], ["O", "18h", 0.1358, 0.8642, 0.1443]], "relaxed_in": "r²SCAN", "starting_structure": "a calculated one from the Alexandria database"}, "values": {"band_gap_eV": 0.0, "gap_of_one_spin_eV": 1.63, "sizes_of_the_largest_moments_within_atomic_spheres_μB": {"Os": 0.13}}, "ground_state": {"method": "r²SCAN", "program": "dft", "energy_above_hull_meV_per_atom": 19, "band_gap_eV": 0.0, "band_gap_with_spin_orbit_eV": 0.0, "magnetic_order": "ferromagnetic", "kind_of_order_is_decided_in_this_method": false}, "notes_on_the_results": {"notes": ["The valence and conduction bands overlap, by at least 0.03 eV.", "It is a half-metal in HSE06: the majority spin has a gap of 1.63 eV, with the Fermi level about 0.6 eV above the gap's lower edge.", "In r²SCAN it is a half-metal too.", "The remaining notes are on the crystal's structure and ground state.", "The magnetic order is undecided, since a rougher run with opposed spins, which are slight within the atomic spheres, ended near or below parallel spins and wasn't followed up."]}, "run_times": {"this_property": ["HSE06 single point with band energies (18 atoms, 4×4×4 k-mesh, bands at 5 k-points, spin-polarised): 2.3 min on 16 vCPUs (Intel Xeon).", "PBEsol+U single point (18 atoms, 16 k-points, spin-polarised): 12 s on 4 vCPUs (Intel Xeon).", "HSE06 single point (18 atoms, 4×4×4 k-mesh, spin-polarised): 34 s on 16 vCPUs (AMD EPYC).", "Together these used 47 vCPU-minutes."]}}